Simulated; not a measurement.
{"formula": "ScZr2Ir3", "space_group": "P-3m1", "property": "electric field gradients and quadrupole couplings", "method": {"name": "r²SCAN", "program": "dft", "known_error": "In our tests on 74 crystals, 83 quadrupole couplings of various elements lay typically 10% from the measured ones, and within 25% four times in five, though small ones can be far off."}, "notes": ["Spin–orbit coupling is left out, which can move the gradients at and beside Ir. In our tests it moved some heavy elements' by next to nothing, and Bi's in Bi₂Se₃ by over half."], "caution": "Some of these results are doubtful; see the notes after them.", "structure": {"cell": {"a": 4.629, "c": 5.667}, "sites": [["Sc", "1a", 0, 0, 0], ["Zr", "2d", "1/3", "2/3", 0.3271], ["Ir", "1b", 0, 0, 0.5], ["Ir", "2d", "1/3", "2/3", 0.8278]], "relaxed_in": "r²SCAN", "starting_structure": "a calculated one from the Alexandria database"}, "values": {"sites": null}, "ground_state": {"method": "r²SCAN", "program": "dft", "energy_above_hull_meV_per_atom": 84, "magnetic_order": "none"}, "notes_on_the_results": {"notes": ["The gradients are for atoms at rest. Vzz is the tensor's principal value of largest size, in 10²¹ V/m², and η its asymmetry. C_Q is the size of eQVzz/h, for ¹⁹¹Ir, which has spin 3/2 and Q = +816 mb (Stone, IAEA, INDC(NDS)-0833, 2021). A site's number counts its element's sites in the structure's order. None is given as a value, since a gradient at Ir didn't settle.", "The gradient at Ir1 didn't settle, since its Vzz of about +0.11 changes by 0.06 on a coarser mesh of k-points.", "At Ir2, Vzz = −0.057 along c (towards a neighbouring Zr) and η = 0, so ¹⁹¹Ir has C_Q = 1.13 MHz and its NQR line at 0.563 MHz. A coarser mesh of k-points changes it by 25%.", "By Löwdin's projections, Ir2's d orbitals hold 8.08 electrons, and dxy + dx²−y² − (dxz + dyz)/2 − dz² is +0.02, with z along the axis of Vzz. These counts move charge from anions to cations, so they compare only between sites with like neighbours, and to about 0.03 electron. A positive imbalance makes Vzz more positive, but uneven p orbitals, which aren't counted, often outweigh it.", "Vzz at other sites: Sc −0.25, Zr +0.30.", "At another element's site that isn't called unsure, a coarser mesh of k-points may change the gradient by up to a quarter, or by 0.04 × 10²¹ V/m² where it is small."]}, "run_times": {"this_property": ["r²SCAN single point with electric field gradients (6 atoms, 3,888 k-points, 800 eV cutoff): 29 s on 16 vCPUs (AMD EPYC).", "r²SCAN single point with electric field gradients (6 atoms, 2,112 k-points, 800 eV cutoff): 99 s on 4 vCPUs (Intel Xeon).", "r²SCAN single point (6 atoms, 972 k-points): 25 s on 4 vCPUs (Intel Xeon).", "Together these used 16 vCPU-minutes."]}}